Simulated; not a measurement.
{"formula": "K2UZrO6", "space_group": "Fm-3m", "property": "relaxed structure and formation energy", "method": {"name": "r²SCAN", "program": "dft", "known_error": "On compounds of Pa to Cm in our tests, with or without rVV10, it missed over 50 measured formation enthalpies by 0.07 to 0.08 eV per atom and 147 volumes by 2.2% on average. Its competing phases and elements may have used any of our builds. Put on one zero, their energies agreed within 0.13 meV per atom in nine of ten, but about one magnetic run in fifty ended in another state."}, "notes": ["A learned potential took the relaxation's first steps, and DFT finished it. No distortion of lower symmetry was looked for, except any that an order of spins or orbitals brings, so the crystal may be unstable against one.", "The values with spin–orbit coupling rest on a further run, with no atom moved. All the others leave it out. With Pa to Cm we haven't tested the coupling's effect on the formation energy against measurement, and it can differ much between functionals and between programs.", "The hull is built from a list of measured and predicted phases of these elements, in the same method. Most of those were relaxed by a learned potential and then loosely by DFT, which in a few left the potential's cell as it was.", "In our tests the cohesive energies of 22 transition metals missed by 0.4 eV per atom on average, and a compound carries its elements' errors in proportion.", "In our tests the cohesive energies of Th to Cm missed by up to 1 eV per atom.", "The formation energy is relative to bcc K, α-U, ω-Zr (lower in r²SCAN than its usual form) and O₂ molecules.", "Our list of phases has no other structure of this formula, so none was compared.", "Uranium has no stable isotope, so this crystal is radioactive.", "Where empty 5f levels set the gap, that in r²SCAN can be far narrower than a hybrid functional's, and we haven't tested it against measurement.", "With spin–orbit coupling a gap in r²SCAN is usually too narrow, so it needn't be nearer the real one than the gap without."], "structure": {"cell": {"a": 8.379}, "sites": [["K", "8c", 0.25, 0.25, 0.25], ["U", "4a", 0, 0, 0], ["Zr", "4b", 0.5, 0.5, 0.5], ["O", "24e", 0.249, 0, 0]], "relaxed_in": "r²SCAN", "before_relaxation": {"source": "a calculated one from the Alexandria database", "space_group": "Fm-3m", "cell": {"a": 8.465}, "sites": [["K", "8c", 0.25, 0.25, 0.25], ["U", "4a", 0, 0, 0], ["Zr", "4b", 0.5, 0.5, 0.5], ["O", "24e", 0.2482, 0, 0]]}}, "values": {"formation_energy_eV_per_atom": -3.123, "energy_above_hull_meV_per_atom": 0, "cohesive_energy_eV_per_atom": 6.11, "band_gap_eV": 2.33, "gap_is_direct": true, "least_direct_gap_eV": 2.33, "density_g_per_cm3": 5.68, "volume_Å3_per_atom": 14.71, "magnetic_order": "none", "formation_energy_with_spin_orbit_eV_per_atom": -3.151, "band_gap_with_spin_orbit_eV": 2.03, "least_direct_gap_with_spin_orbit_eV": 2.06, "dimensions_of_bonding": 3, "is_polar": false, "nearest_neighbours_Å": {"U–O": 2.09, "Zr–O": 2.1, "K–O": 2.96}, "neighbours": {"K": "12 O at 2.96 Å [KO₁₂ cuboctahedron]", "U": "6 O at 2.09 Å [UO₆ octahedron]", "Zr": "6 O at 2.10 Å [ZrO₆ octahedron]", "O": "1 U at 2.09 Å, 1 Zr at 2.10 Å and 4 K at 2.96 Å"}, "shortest_distances_of_other_pairs_Å": {"K–U": 3.63, "K–Zr": 3.63}, "lowest_mixture_of_other_formulas": [{"formula": "K2UO4", "space_group": "I4/mmm", "share_of_atoms": 0.7, "formation_energy_eV_per_atom": -2.853, "structure_is_from": "the Materials Project"}, {"formula": "ZrO2", "space_group": "P2_1/c", "share_of_atoms": 0.3, "formation_energy_eV_per_atom": -3.742, "structure_is_from": "the Materials Project"}], "energy_above_that_mixture_meV_per_atom": -4}, "notes_on_the_results": {"notes": ["Through its 6 O, U shares corners with 6 Zr. Through its 6 O, Zr shares corners with 6 U. That count leaves out K.", "The relaxed crystal is itself among the listed phases, one from Alexandria.", "No moments survive from a start with parallel spins.", "The band gap is direct, at Γ."]}, "run_times": {"relaxation_and_ground_state": ["The learned potential PET-OMat, first guess at the structure, which DFT may not use (10 atoms): 10 s on 4 vCPUs (AMD EPYC).", "r²SCAN single point, 3 runs (10 atoms): from 5 s (4×4×4 k-mesh) to 8 s (7×7×7 k-mesh) on 4 vCPUs (Intel Xeon), summing to 20 s.", "r²SCAN relaxation (10 atoms, 4×4×4 k-mesh, 4 steps): 14 s on 4 vCPUs (Intel Xeon).", "r²SCAN single point with band energies, 2 runs (10 atoms, 4×4×4 k-mesh): 7 s (bands at 10 k-points) and 13 s (bands at 33 k-points) on 4 vCPUs (Intel Xeon).", "r²SCAN+SOC single point with band energies (10 atoms, 4×4×4 k-mesh, bands at 7 k-points): 8 s on 4 vCPUs (Intel Xeon).", "r²SCAN+SOC single point with band energies (10 atoms, 4×4×4 k-mesh, with a search for the band edges over many further k-points): 15 s on 16 vCPUs (Intel Xeon).", "Together these used 8.8 vCPU-minutes."]}}